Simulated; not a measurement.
{"material": "amorphous Ti₀.₉Y₀.₁O₁.₉₅ on SiGe₃", "family": "amorphous insulators on silicon, germanium and other cubic channels", "design": {"channel": "SiGe3", "host": "Ti", "guest": "Y", "share": 0.1, "nitrogen": 0}, "what": "one periodic stack of amorphous Ti₀.₉Y₀.₁O₁.₉₅ and SiGe₃(001), with two interfaces", "formula": "Ti37Y4Ge64O96Si24", "method": "A stack is periodic, with two abrupt interfaces on SiGe₃(001), and has no native oxide, interlayer, hydrogen or fixed charge. The insulator has just enough extra anions to take the electrons of the faces' cut bonds. The channel is an unstrained, ordered cell of eight atoms, and not a random alloy. The insulator was melted and quenched between the faces by the learned potential PET-MAD, with every mass set to 25 u, under restraints that keep the channel whole, its back bonds free of anions, the anions apart and the film unpolarised. Then r²SCAN relaxed it for up to about eight steps at one k-point, with the channel's inner planes held, and lined up the two sides by the potentials at their atoms. The insulator's edges are medians over 6 cells of the glass alone, which PET-MAD quenched and r²SCAN relaxed. They are from PBE0 with 1/ε∞ of exact exchange, in one snapshot of PET-MAD's zero-point and 300 K vibrations. The channel's edges are HSE06's at r²SCAN's lattice, with the valence edge raised as spin–orbit coupling raises r²SCAN's. The code is our DFT code, but for the channel's lattice and spin–orbit shift and the glass's ε∞, which are VASP's.", "check_against_measurements": {"summary": "This method failed its check, against internal photoemission from one group on 12 channels and photoemission from seven groups on silicon. Between channels, a change in the insulator's conduction edge over the channel's valence edge was 0.68 eV off (root mean square), where 0.5 was allowed and predicting no change gives 0.70. A change of insulator was 0.69 eV off for electrons, against 0.64, and 0.87 for holes, against 0.92. Without silica, both were about twice as far off as predicting no change. Against internal photoemission, the conduction edges of insulators other than silica lay 0.5 eV too low on silicon, on average, and 0.5 eV too high on germanium. Barriers for holes were 0.7 eV too high on average, and Al₂O₃'s and HfO₂'s on silicon 0.9 to 2.3 eV too high. Nine of the alloy channels weren't compared, SiGe among them. The channel's gap, which the barrier for electrons subtracts, is unchecked, as are the density, the permittivity and the bonds.", "properties": {}}, "caveats": ["The potential feels no long-range field, and it sets where the ions near the interface end up, and so the interface's dipole. Melting eight pairs again in r²SCAN moved their mean barriers by up to 0.7 eV, and the standard errors leave that out.", "A stack has a gap if r²SCAN gives it over 0.3 eV at its one k-point. The others are averaged in, and the mean is unsound if they are the majority.", "By our own rule, a cell is partly crystallised if its cations' strongest Bragg peak is over half a perfect crystal's. Glassy ones have 0.15 to 0.4 of it, and some lie between.", "The hybrid's gaps of these glasses can miss those of real films by about 2 eV either way. Silica's is 9.9 eV against a measured 8.9 (Afanas'ev and Stesmans, 2000)."], "this_stack": {"electron_barrier_ev": 1.162, "hole_barrier_ev": 2.681, "r2scan_gap_at_one_k_point_ev": 0.902}, "mean_of_all_stacks": {"electron_barrier_ev": 0.884, "hole_barrier_ev": 2.958, "percent_with_a_gap": 100.0}, "partly_crystallised": false, "strongest_bragg_peak_of_the_cations": 0.206, "mean_atom_of_the_channel_faces": {"bonds_to_insulator_anions": 2.062, "bonds_to_insulator_cations": 0.0, "bonds_along_the_face": 0.0, "share_with_under_four_bonds": 0.0}, "largest_force_left_ev_angstrom": 0.35, "quench_ps": 14.1, "structure_from_learned_potential": {"lattice_angstrom": [[11.229, 0.0, 0.0], [0.0, 11.229, 0.0], [0.0, 0.0, 30.877]], "sites_fractional": [["Ge", 0.036, 0.0195, 0.4579], ["Ge", 0.2449, 0.2409, 0.4549], ["Ge", 0.9942, 0.4837, 0.4541], ["Ge", 0.2789, 0.7837, 0.453], ["Ge", 0.5028, 0.9804, 0.4552], ["Ge", 0.7625, 0.2613, 0.4505], ["Ge", 0.5336, 0.5175, 0.4537], ["Ge", 0.7361, 0.7349, 0.4511], ["Ge", 0.3829, 0.1213, 0.4112], ["Ge", 0.3772, 0.6232, 0.4118], ["Ge", 0.8777, 0.1115, 0.4111], ["Ge", 0.8793, 0.6239, 0.4087], ["Si", 0.1352, 0.377, 0.4087], ["Si", 0.1362, 0.8843, 0.408], ["Si", 0.631, 0.3799, 0.4055], ["Si", 0.6271, 0.8712, 0.4058], ["Si", 0.255, 0.0056, 0.3637], ["Si", 0.2523, 0.5022, 0.3651], ["Si", 0.7498, 0.9969, 0.3643], ["Si", 0.755, 0.5016, 0.3628], ["Ge", 0.0015, 0.2499, 0.3659], ["Ge", 0.0057, 0.7551, 0.3657], ["Ge", 0.5016, 0.2516, 0.3649], ["Ge", 0.499, 0.748, 0.3637], ["Ge", 0.1264, 0.1236, 0.3182], ["Ge", 0.3736, 0.3764, 0.3182], ["Ge", 0.1264, 0.6236, 0.3182], ["Ge", 0.3736, 0.8764, 0.3182], ["Ge", 0.6264, 0.1236, 0.3182], ["Ge", 0.8736, 0.3764, 0.3182], ["Ge", 0.6264, 0.6236, 0.3182], ["Ge", 0.8736, 0.8764, 0.3182], ["Ge", 0.0014, 0.9986, 0.2717], ["Ge", 0.2486, 0.2514, 0.2717], ["Ge", 0.0014, 0.4986, 0.2717], ["Ge", 0.2486, 0.7514, 0.2717], ["Ge", 0.5014, 0.9986, 0.2717], ["Ge", 0.7486, 0.2514, 0.2717], ["Ge", 0.5014, 0.4986, 0.2717], ["Ge", 0.7486, 0.7514, 0.2717], ["Ge", 0.3736, 0.1236, 0.2263], ["Ge", 0.3736, 0.6236, 0.2263], ["Ge", 0.8736, 0.1236, 0.2263], ["Ge", 0.8736, 0.6236, 0.2263], ["Si", 0.1264, 0.3764, 0.2263], ["Si", 0.1264, 0.8764, 0.2263], ["Si", 0.6264, 0.3764, 0.2263], ["Si", 0.6264, 0.8764, 0.2263], ["Si", 0.2486, 0.9986, 0.1818], ["Si", 0.2486, 0.4986, 0.1818], ["Si", 0.7486, 0.9986, 0.1818], ["Si", 0.7486, 0.4986, 0.1818], ["Ge", 0.0014, 0.2514, 0.1818], ["Ge", 0.0014, 0.7514, 0.1818], ["Ge", 0.5014, 0.2514, 0.1818], ["Ge", 0.5014, 0.7514, 0.1818], ["Ge", 0.1264, 0.1236, 0.1364], ["Ge", 0.3736, 0.3764, 0.1364], ["Ge", 0.1264, 0.6236, 0.1364], ["Ge", 0.3736, 0.8764, 0.1364], ["Ge", 0.6264, 0.1236, 0.1364], ["Ge", 0.8736, 0.3764, 0.1364], ["Ge", 0.6264, 0.6236, 0.1364], ["Ge", 0.8736, 0.8764, 0.1364], ["Ge", 0.0015, 0.9979, 0.0939], ["Ge", 0.2448, 0.2502, 0.0867], ["Ge", 0.9975, 0.5, 0.0869], ["Ge", 0.2461, 0.7522, 0.0897], ["Ge", 0.4965, 0.9992, 0.0855], ["Ge", 0.7455, 0.2541, 0.0885], ["Ge", 0.5044, 0.496, 0.0911], ["Ge", 0.7453, 0.7505, 0.0882], ["Ge", 0.356, 0.1132, 0.0373], ["Ge", 0.3641, 0.6097, 0.0489], ["Ge", 0.8669, 0.1081, 0.0505], ["Ge", 0.8482, 0.6052, 0.041], ["Si", 0.1165, 0.3713, 0.0396], ["Si", 0.118, 0.8809, 0.0471], ["Si", 0.6332, 0.3913, 0.042], ["Si", 0.6195, 0.8705, 0.0397], ["Si", 0.1937, 0.0113, 0.9924], ["Si", 0.2628, 0.4796, 0.9992], ["Si", 0.767, 0.9799, 0.0007], ["Si", 0.7002, 0.5238, 0.9767], ["Ge", 0.9884, 0.2217, 0.0016], ["Ge", 0.9711, 0.7646, 0.0077], ["Ge", 0.4834, 0.2713, 0.0042], ["Ge", 0.4909, 0.7198, 0.0005], ["O", 0.2192, 0.9193, 0.9526], ["Ti", 0.4879, 0.5973, 0.5909], ["O", 0.1639, 0.1153, 0.8719], ["O", 0.4045, 0.458, 0.5828], ["O", 0.306, 0.8778, 0.7647], ["O", 0.8071, 0.7956, 0.4952], ["Ti", 0.8717, 0.0458, 0.7187], ["Ti", 0.2474, 0.0971, 0.8194], ["O", 0.1373, 0.9732, 0.8132], ["O", 0.5825, 0.6069, 0.9763], ["O", 0.2484, 0.4152, 0.8837], ["O", 0.4238, 0.6873, 0.5482], ["O", 0.9797, 0.2286, 0.5464], ["O", 0.2976, 0.2969, 0.5039], ["Ti", 0.0339, 0.0267, 0.8612], ["O", 0.2032, 0.6889, 0.8893], ["Ti", 0.7643, 0.3742, 0.6303], ["O", 0.2114, 0.5651, 0.9596], ["O", 0.9515, 0.0126, 0.9145], ["O", 0.5552, 0.2422, 0.7015], ["O", 0.436, 0.6545, 0.6407], ["Ti", 0.5568, 0.1269, 0.8425], ["Ti", 0.8967, 0.3563, 0.5292], ["O", 0.783, 0.1826, 0.7271], ["O", 0.4772, 0.5461, 0.8842], ["O", 0.1055, 0.1212, 0.9806], ["O", 0.2543, 0.0382, 0.6666], ["O", 0.0771, 0.5021, 0.8372], ["O", 0.27, 0.4949, 0.6695], ["O", 0.588, 0.0349, 0.4971], ["O", 0.7121, 0.4074, 0.7393], ["O", 0.0082, 0.4633, 0.9209], ["O", 0.8165, 0.3131, 0.8873], ["O", 0.786, 0.8293, 0.8939], ["Ti", 0.2124, 0.4256, 0.8175], ["O", 0.5886, 0.5928, 0.7103], ["Ti", 0.299, 0.5042, 0.7264], ["O", 0.6257, 0.797, 0.67], ["O", 0.5062, 0.438, 0.5011], ["O", 0.8086, 0.5879, 0.9493], ["Ti", 0.0011, 0.0727, 0.5635], ["O", 0.6474, 0.6459, 0.5923], ["Ti", 0.1831, 0.4912, 0.6212], ["O", 0.8639, 0.8772, 0.9826], ["Y", 0.4392, 0.3736, 0.9085], ["O", 0.3155, 0.5475, 0.8106], ["O", 0.6219, 0.7062, 0.8301], ["O", 0.576, 0.0504, 0.6481], ["Ti", 0.7223, 0.6939, 0.6403], ["O", 0.1811, 0.3391, 0.604], ["O", 0.1838, 0.2649, 0.6888], ["O", 0.6014, 0.4008, 0.6479], ["O", 0.4618, 0.2428, 0.8607], ["O", 0.8768, 0.3588, 0.6751], ["Ti", 0.9612, 0.8526, 0.6669], ["O", 0.1766, 0.4213, 0.7568], ["O", 0.1164, 0.8338, 0.6648], ["Ti", 0.9214, 0.516, 0.8031], ["Ti", 0.8481, 0.4703, 0.9079], ["Ti", 0.1508, 0.2451, 0.7449], ["O", 0.6353, 0.6266, 0.4723], ["O", 0.1415, 0.1015, 0.5987], ["Ti", 0.724, 0.2245, 0.9365], ["O", 0.8722, 0.2624, 0.9654], ["O", 0.9989, 0.4834, 0.5116], ["Ti", 0.2326, 0.208, 0.6371], ["Ti", 0.2251, 0.7516, 0.9434], ["O", 0.8698, 0.3533, 0.8023], ["Ti", 0.459, 0.8861, 0.7943], ["Ti", 0.5494, 0.2178, 0.6454], ["Y", 0.6691, 0.1244, 0.5514], ["O", 0.8835, 0.3652, 0.4606], ["O", 0.4822, 0.0119, 0.7408], ["Ti", 0.2713, 0.7329, 0.5544], ["O", 0.9554, 0.4763, 0.7412], ["Ti", 0.5852, 0.9512, 0.6934], ["O", 0.2751, 0.8705, 0.5863], ["Ti", 0.4634, 0.6167, 0.8351], ["Ti", 0.1787, 0.9434, 0.6236], ["Ti", 0.7113, 0.836, 0.8417], ["Y", 0.1833, 0.7821, 0.8198], ["Ti", 0.6377, 0.6341, 0.7673], ["O", 0.7542, 0.2554, 0.5086], ["O", 0.0297, 0.6908, 0.7871], ["O", 0.2022, 0.7387, 0.5], ["O", 0.3652, 0.3849, 0.9796], ["O", 0.1302, 0.1409, 0.4704], ["O", 0.3806, 0.7472, 0.959], ["O", 0.9033, 0.7057, 0.6992], ["O", 0.2441, 0.107, 0.7527], ["O", 0.8252, 0.4132, 0.5768], ["O", 0.6842, 0.1433, 0.884], ["O", 0.8229, 0.8494, 0.8005], ["Ti", 0.4213, 0.3474, 0.5395], ["O", 0.8489, 0.5445, 0.8562], ["O", 0.0397, 0.5314, 0.647], ["O", 0.8476, 0.7837, 0.6216], ["O", 0.3885, 0.8822, 0.4751], ["O", 0.2118, 0.2606, 0.8085], ["O", 0.5955, 0.9497, 0.8304], ["O", 0.0433, 0.7521, 0.9548], ["O", 0.3988, 0.0393, 0.8244], ["O", 0.8049, 0.625, 0.7748], ["O", 0.4184, 0.8718, 0.6847], ["O", 0.3901, 0.7751, 0.8315], ["Ti", 0.9258, 0.5341, 0.6856], ["O", 0.5474, 0.2421, 0.9521], ["O", 0.5127, 0.233, 0.5592], ["Ti", 0.854, 0.3192, 0.7372], ["O", 0.7332, 0.9614, 0.7182], ["Ti", 0.142, 0.5244, 0.9002], ["O", 0.9985, 0.1997, 0.7428], ["O", 0.6609, 0.1953, 0.806], ["O", 0.424, 0.413, 0.7326], ["O", 0.0161, 0.9744, 0.5129], ["O", 0.196, 0.6168, 0.5824], ["O", 0.911, 0.1087, 0.8326], ["Ti", 0.91, 0.7644, 0.7604], ["Ti", 0.3298, 0.985, 0.7207], ["Ti", 0.9325, 0.8572, 0.9166], ["O", 0.9651, 0.9018, 0.7313], ["O", 0.7086, 0.2264, 0.6156], ["O", 0.5468, 0.7812, 0.7558], ["O", 0.6908, 0.4115, 0.9415], ["O", 0.3433, 0.6595, 0.7272], ["O", 0.7197, 0.0758, 0.9661], ["O", 0.0284, 0.9145, 0.5955], ["O", 0.3893, 0.2247, 0.6329], ["Ti", 0.7989, 0.221, 0.8375], ["O", 0.0332, 0.8493, 0.8696], ["O", 0.5481, 0.5285, 0.7938], ["Y", 0.8869, 0.8401, 0.5543], ["Ti", 0.4663, 0.7166, 0.695], ["Ti", 0.5754, 0.4064, 0.7096], ["O", 0.8413, 0.0273, 0.5655], ["O", 0.7844, 0.5457, 0.6534], ["O", 0.919, 0.0159, 0.6646]]}, "structure_after_r2scan": {"lattice_angstrom": [[11.229, 0.0, 0.0], [0.0, 11.229, 0.0], [0.0, 0.0, 30.877]], "sites_fractional": [["Ge", 0.0381, 0.0199, 0.4575], ["Ge", 0.2459, 0.2382, 0.4552], ["Ge", 0.9944, 0.4819, 0.4532], ["Ge", 0.278, 0.7847, 0.4517], ["Ge", 0.5001, 0.9805, 0.454], ["Ge", 0.7619, 0.2627, 0.4492], ["Ge", 0.5362, 0.5152, 0.4509], ["Ge", 0.7335, 0.733, 0.4516], ["Ge", 0.3827, 0.1222, 0.4108], ["Ge", 0.3759, 0.6218, 0.4125], ["Ge", 0.8766, 0.1104, 0.4121], ["Ge", 0.8803, 0.6255, 0.4096], ["Si", 0.1369, 0.3761, 0.4095], ["Si", 0.1366, 0.8851, 0.4074], ["Si", 0.6327, 0.3792, 0.4038], ["Si", 0.6271, 0.8706, 0.4067], ["Si", 0.2555, 0.0063, 0.363], ["Si", 0.2521, 0.5014, 0.3647], ["Si", 0.7496, 0.9961, 0.3642], ["Si", 0.7579, 0.5028, 0.3623], ["Ge", 0.0017, 0.2495, 0.3662], ["Ge", 0.0057, 0.7555, 0.365], ["Ge", 0.5014, 0.2516, 0.3637], ["Ge", 0.4989, 0.7477, 0.3638], ["Ge", 0.1264, 0.1236, 0.3182], ["Ge", 0.3736, 0.3764, 0.3182], ["Ge", 0.1264, 0.6236, 0.3182], ["Ge", 0.3736, 0.8764, 0.3182], ["Ge", 0.6264, 0.1236, 0.3182], ["Ge", 0.8736, 0.3764, 0.3182], ["Ge", 0.6264, 0.6236, 0.3182], ["Ge", 0.8736, 0.8764, 0.3182], ["Ge", 0.0014, 0.9986, 0.2717], ["Ge", 0.2486, 0.2514, 0.2717], ["Ge", 0.0014, 0.4986, 0.2717], ["Ge", 0.2486, 0.7514, 0.2717], ["Ge", 0.5014, 0.9986, 0.2717], ["Ge", 0.7486, 0.2514, 0.2717], ["Ge", 0.5014, 0.4986, 0.2717], ["Ge", 0.7486, 0.7514, 0.2717], ["Ge", 0.3736, 0.1236, 0.2263], ["Ge", 0.3736, 0.6236, 0.2263], ["Ge", 0.8736, 0.1236, 0.2263], ["Ge", 0.8736, 0.6236, 0.2263], ["Si", 0.1264, 0.3764, 0.2263], ["Si", 0.1264, 0.8764, 0.2263], ["Si", 0.6264, 0.3764, 0.2263], ["Si", 0.6264, 0.8764, 0.2263], ["Si", 0.2486, 0.9986, 0.1818], ["Si", 0.2486, 0.4986, 0.1818], ["Si", 0.7486, 0.9986, 0.1818], ["Si", 0.7486, 0.4986, 0.1818], ["Ge", 0.0014, 0.2514, 0.1818], ["Ge", 0.0014, 0.7514, 0.1818], ["Ge", 0.5014, 0.2514, 0.1818], ["Ge", 0.5014, 0.7514, 0.1818], ["Ge", 0.1264, 0.1236, 0.1364], ["Ge", 0.3736, 0.3764, 0.1364], ["Ge", 0.1264, 0.6236, 0.1364], ["Ge", 0.3736, 0.8764, 0.1364], ["Ge", 0.6264, 0.1236, 0.1364], ["Ge", 0.8736, 0.3764, 0.1364], ["Ge", 0.6264, 0.6236, 0.1364], ["Ge", 0.8736, 0.8764, 0.1364], ["Ge", 0.9987, 0.0017, 0.0939], ["Ge", 0.2425, 0.2506, 0.087], ["Ge", 0.9963, 0.5049, 0.0878], ["Ge", 0.2448, 0.7541, 0.0901], ["Ge", 0.4941, 0.9997, 0.0859], ["Ge", 0.7438, 0.2561, 0.0888], ["Ge", 0.5038, 0.4968, 0.0913], ["Ge", 0.7461, 0.7523, 0.0888], ["Ge", 0.349, 0.1101, 0.0379], ["Ge", 0.3642, 0.6116, 0.0494], ["Ge", 0.8666, 0.1156, 0.0494], ["Ge", 0.8449, 0.6048, 0.0414], ["Si", 0.1146, 0.3754, 0.0405], ["Si", 0.1147, 0.8821, 0.0474], ["Si", 0.627, 0.3876, 0.0408], ["Si", 0.618, 0.8713, 0.0403], ["Si", 0.1859, 0.0154, 0.9936], ["Si", 0.2637, 0.4805, 0.0003], ["Si", 0.7668, 0.9819, 0.0024], ["Si", 0.6795, 0.5004, 0.9761], ["Ge", 0.9845, 0.234, 0.0001], ["Ge", 0.9675, 0.7654, 0.0092], ["Ge", 0.4741, 0.2646, 0.0054], ["Ge", 0.4916, 0.7193, 0.0009], ["O", 0.212, 0.9261, 0.9529], ["Ti", 0.489, 0.6014, 0.5863], ["O", 0.1489, 0.1361, 0.8696], ["O", 0.4096, 0.4617, 0.5751], ["O", 0.2929, 0.8734, 0.7647], ["O", 0.8013, 0.7934, 0.4968], ["Ti", 0.833, 0.0248, 0.7198], ["Ti", 0.2391, 0.1087, 0.819], ["O", 0.1363, 0.977, 0.8162], ["O", 0.5834, 0.6086, 0.9749], ["O", 0.2584, 0.4245, 0.8823], ["O", 0.4173, 0.6967, 0.5472], ["O", 0.9735, 0.2239, 0.5449], ["O", 0.3048, 0.2856, 0.5052], ["Ti", 0.0282, 0.0329, 0.8615], ["O", 0.2001, 0.6951, 0.8917], ["Ti", 0.7655, 0.3727, 0.6286], ["O", 0.2144, 0.5668, 0.9606], ["O", 0.9527, 0.0183, 0.9161], ["O", 0.5509, 0.2375, 0.693], ["O", 0.4498, 0.6513, 0.6385], ["Ti", 0.5427, 0.1319, 0.8405], ["Ti", 0.894, 0.3544, 0.5276], ["O", 0.812, 0.1727, 0.7416], ["O", 0.4666, 0.5637, 0.8875], ["O", 0.101, 0.1277, 0.9816], ["O", 0.2458, 0.0529, 0.667], ["O", 0.0776, 0.504, 0.8377], ["O", 0.289, 0.4951, 0.6516], ["O", 0.5798, 0.0382, 0.4972], ["O", 0.7056, 0.3944, 0.7364], ["O", 0.0247, 0.4488, 0.922], ["O", 0.796, 0.2968, 0.8865], ["O", 0.7813, 0.8404, 0.894], ["Ti", 0.2174, 0.447, 0.8157], ["O", 0.5857, 0.5924, 0.7115], ["Ti", 0.2926, 0.4837, 0.7102], ["O", 0.6168, 0.8016, 0.6674], ["O", 0.5166, 0.422, 0.4964], ["O", 0.8105, 0.5402, 0.9575], ["Ti", 0.9978, 0.0708, 0.5624], ["O", 0.6493, 0.6491, 0.5877], ["Ti", 0.1682, 0.4959, 0.6157], ["O", 0.8624, 0.8803, 0.984], ["Y", 0.4497, 0.3828, 0.9102], ["O", 0.3006, 0.5855, 0.8166], ["O", 0.6144, 0.7155, 0.8319], ["O", 0.5591, 0.0505, 0.6377], ["Ti", 0.7136, 0.6927, 0.6382], ["O", 0.1556, 0.3401, 0.6036], ["O", 0.2167, 0.2971, 0.6899], ["O", 0.6002, 0.402, 0.6425], ["O", 0.4601, 0.2525, 0.8616], ["O", 0.8768, 0.3584, 0.6747], ["Ti", 0.9517, 0.8534, 0.667], ["O", 0.1859, 0.4438, 0.7556], ["O", 0.1104, 0.8528, 0.67], ["Ti", 0.9109, 0.518, 0.8109], ["Ti", 0.8645, 0.4292, 0.9181], ["Ti", 0.1702, 0.2649, 0.7456], ["O", 0.6324, 0.6246, 0.4728], ["O", 0.1322, 0.1046, 0.5998], ["Ti", 0.6958, 0.2107, 0.9325], ["O", 0.8755, 0.2895, 0.9613], ["O", 0.0001, 0.4776, 0.5111], ["Ti", 0.2267, 0.2186, 0.6364], ["Ti", 0.2214, 0.7584, 0.9454], ["O", 0.8608, 0.3566, 0.8032], ["Ti", 0.4488, 0.8911, 0.7928], ["Ti", 0.5442, 0.2214, 0.6355], ["Y", 0.6723, 0.117, 0.5499], ["O", 0.8801, 0.3678, 0.4605], ["O", 0.4599, 0.0156, 0.7361], ["Ti", 0.2641, 0.741, 0.553], ["O", 0.9436, 0.4846, 0.7418], ["Ti", 0.5552, 0.9537, 0.6842], ["O", 0.2672, 0.8737, 0.5878], ["Ti", 0.4557, 0.6348, 0.8387], ["Ti", 0.1716, 0.9497, 0.6248], ["Ti", 0.7022, 0.8468, 0.8422], ["Y", 0.1793, 0.7824, 0.8219], ["Ti", 0.6232, 0.633, 0.7692], ["O", 0.7522, 0.2539, 0.5073], ["O", 0.0168, 0.695, 0.7913], ["O", 0.1964, 0.7491, 0.4992], ["O", 0.3651, 0.3855, 0.9803], ["O", 0.1276, 0.1433, 0.4715], ["O", 0.3771, 0.7553, 0.9616], ["O", 0.8955, 0.7049, 0.7007], ["O", 0.2305, 0.1072, 0.754], ["O", 0.8261, 0.4152, 0.5758], ["O", 0.6628, 0.1252, 0.8835], ["O", 0.8083, 0.8518, 0.7993], ["Ti", 0.4324, 0.3424, 0.5369], ["O", 0.8557, 0.5221, 0.8639], ["O", 0.0493, 0.5416, 0.6535], ["O", 0.8442, 0.7773, 0.6215], ["O", 0.3868, 0.8823, 0.4743], ["O", 0.2295, 0.2783, 0.8064], ["O", 0.5857, 0.9553, 0.8254], ["O", 0.0387, 0.7541, 0.9558], ["O", 0.3893, 0.0489, 0.8228], ["O", 0.7922, 0.621, 0.7804], ["O", 0.4024, 0.8668, 0.6827], ["O", 0.3864, 0.7964, 0.8355], ["Ti", 0.921, 0.5374, 0.6866], ["O", 0.5305, 0.2206, 0.953], ["O", 0.5291, 0.2399, 0.5647], ["Ti", 0.8618, 0.3251, 0.7368], ["O", 0.6871, 0.9693, 0.7195], ["Ti", 0.1509, 0.5264, 0.9009], ["O", 0.0185, 0.253, 0.7446], ["O", 0.6492, 0.2018, 0.8052], ["O", 0.4236, 0.4124, 0.7274], ["O", 0.0176, 0.9715, 0.5129], ["O", 0.1818, 0.6231, 0.5776], ["O", 0.9016, 0.105, 0.8323], ["Ti", 0.8966, 0.7561, 0.7624], ["Ti", 0.3092, 0.9834, 0.7204], ["Ti", 0.93, 0.8631, 0.9171], ["O", 0.9396, 0.8996, 0.732], ["O", 0.716, 0.2227, 0.616], ["O", 0.5254, 0.7739, 0.7562], ["O", 0.652, 0.3997, 0.9374], ["O", 0.3328, 0.6395, 0.7187], ["O", 0.727, 0.0778, 0.9659], ["O", 0.0227, 0.9142, 0.5982], ["O", 0.3781, 0.2324, 0.625], ["Ti", 0.792, 0.2223, 0.8328], ["O", 0.0272, 0.8529, 0.8701], ["O", 0.5315, 0.5345, 0.7973], ["Y", 0.8892, 0.8333, 0.5537], ["Ti", 0.4599, 0.7106, 0.6945], ["Ti", 0.5748, 0.3992, 0.7043], ["O", 0.8397, 0.0197, 0.5646], ["O", 0.7804, 0.547, 0.6526], ["O", 0.8852, 0.0043, 0.6646]]}, "definitions": "The barrier for holes is the channel's valence edge less the insulator's, and that for electrons is the insulator's conduction edge less the channel's. By our own rule, the glass's valence edge passes over one filled level for every 20 anions, which in oxides usually puts it 0.2 to 0.7 eV under the highest, and with nitrogen can put it further. Its conduction edge passes over up to as many empty levels that are spread over fewer than ten atoms.", "run_times": ["r²SCAN and HSE06 on the channel's crystal in our DFT code (8 atoms): 227 s on 16 vCPUs (AMD EPYC).", "melt, quench and vibrations of the glass with PET-MAD, 6 runs (106 atoms): 1,101 to 1,842 s each on 4 vCPUs (AMD EPYC, Intel Xeon).", "r²SCAN relaxation of the glass in our DFT code, 6 runs (106 atoms): 194 to 820 s each on 16 vCPUs (Intel Xeon).", "levels of the glass in our DFT code, once with HSE06 and twice with dielectric-dependent PBE0, 6 runs (106 atoms): 251 to 844 s each on 16 vCPUs (AMD EPYC, Intel Xeon).", "melt and quench of the insulator on the channel with PET-MAD, 10 runs (225 atoms): 812 to 1,504 s each on 16 vCPUs (AMD EPYC, Intel Xeon).", "r²SCAN relaxation of the stack in our DFT code, 10 runs (225 atoms): 201 to 910 s each on 16 vCPUs (AMD EPYC, Intel Xeon)."]}